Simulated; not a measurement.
{"formula": "La(SeO3)2", "space_group": "C2/c", "property": "plasma frequency and Fermi velocity", "method": {"name": "r²SCAN", "program": "The DFT code and BoltzTraP2 26.3.1", "known_error": "In our tests on 28 metals, its plasma frequencies missed the measured ones by 13% in the median and were mostly too high, most of all in the magnets Fe and FeSn, at 1.7 and 2.6 times the measured."}, "notes": ["These are the figures of the magnetic order that is given, and can change much with that order.", "The remaining notes are on the crystal's structure and ground state.", "Without a U, r²SCAN can turn an insulating oxide or halide with moments into a metal.", "r²SCAN can give a metal moments that are too large, or that the real one lacks, and can choose the wrong order."], "caution": "Some of these results are doubtful; see the notes after them.", "values": {"plasma_frequency_eV": null, "rms_fermi_velocity_1e5_m_per_s": null, "resistivity_times_mean_free_path_1e-16_ohm_m2": null}, "structure": {"cell": {"a": 11.32, "b": 8.053, "c": 7.421, "beta": 124.87}, "sites": [["La", "4e", 0, 0.1579, 0.25], ["Se", "8f", 0.1899, 0.4928, 0.7106], ["O", "8f", 0.0993, 0.333, 0.0844], ["O", "8f", 0.133, 0.0449, 0.6402], ["O", "8f", 0.1852, 0.3867, 0.5068]], "relaxed_in": "r²SCAN", "starting_structure": "a calculated one from the Alexandria database"}, "ground_state": {"method": "r²SCAN", "program": "dft", "energy_above_hull_meV_per_atom": 101, "magnetic_order": "antiferromagnetic", "kind_of_order_is_decided_in_this_method": false}, "notes_on_the_results": {"notes": ["BoltzTraP2 interpolated the bands from 12674 irreducible k-points. The sums over the Fermi surface are at 300 K, without spin–orbit coupling. The plasma frequency is Drude's, unscreened. All electrons are taken to have one mean free path λ, which isn't calculated. Correlations that make electrons heavier are left out. The figures below failed a check, so they are only a guide, and aren't given as values.", "The plasma frequency is 1.87 eV along c, 0.21 normal to the bc plane and 0.15 along b, with a root mean square of 1.09. The root-mean-square velocity is 2.50 × 10⁵ m/s. On their own k-mesh, these sums have 0.11 states per eV and atom at the Fermi level.", "The resistivity times λ is 42.4 × 10⁻¹⁶ Ω m² along c, 1700 normal to the bc plane and 2800 along b, with a harmonic mean of 122. A product of over 999 isn't given as a value, since it is only rough, and the k-mesh's noise can make it far too low.", "These figures aren't settled: between the two densest k-meshes that were used, the lowest, the middle and the highest plasma frequency differ by 0.01, 0.03 and 0.24 eV, and their root mean square by 13%.", "A plasma frequency under 0.2 eV may be mostly the k-mesh's noise.", "The remaining notes are on the crystal's structure and ground state.", "Another structure of this formula, one built by analogy with a form of CeSe₂O₆, in space group P2_1/c, lies 6 meV per atom below the crystal.", "The magnetic order is undecided, since the lowest states are too close to rank with confidence."]}, "run_times": {"this_property": ["r²SCAN single point with band energies, 36 runs (18 atoms, 7×7×7 k-mesh, spin-polarised): from 57 s (bands at 320 k-points) to 4.1 min (bands at 628 k-points) on 16 vCPUs, summing to 86 min.", "BoltzTraP2, band interpolation and Boltzmann transport, 4 runs (18 atoms, 8 bands): from 3 s (88 irreducible k-points) to 9 s (1,539 irreducible k-points) on 4 vCPUs, summing to 18 s.", "BoltzTraP2, band interpolation and Boltzmann transport, 2 runs (18 atoms, 8 bands): 43 s (4,394 irreducible k-points) and 8.4 min (12,674 irreducible k-points) on 32 vCPUs (Intel Xeon).", "Together these used 28 vCPU-hours."]}}